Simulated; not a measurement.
{"formula": "Zn2HfO4", "space_group": "C2/m", "property": "Bader charges", "method": {"name": "r²SCAN, with Bader's analysis of the density", "program": "our DFT code", "known_error": "In our tests on over 100 crystals, our DFT code's and VASP's mean charges of an element differed by 0.01 e in the median, and by about 0.3 e at most, in perchlorates, where our DFT code's match a calculation with all the electrons."}, "notes": ["A Bader charge is not an oxidation state: in a salt it's usually smaller, and in an alloy it also counts how the atoms share the space.", "Our own script averages the atoms' charges, and gives any maximum of the density on a bond between two like atoms of a non-metal or metalloid to those atoms.", "The values leave out spin–orbit coupling.", "The remaining notes are on the crystal's structure and ground state.", "The gap in r²SCAN is typically 20 to 30% too narrow, by our tests."], "structure": {"cell": {"a": 11.036, "b": 3.248, "c": 5.208, "beta": 107.43}, "sites": [["Zn", "4i", 0.3345, 0, 0.4068], ["Hf", "2a", 0, 0, 0], ["O", "4i", 0.1448, 0, 0.3671], ["O", "4i", 0.4151, 0, 0.1344]], "relaxed_in": "r²SCAN", "starting_structure": "a calculated one from the Alexandria database"}, "values": {"mean_charges_e": {"Zn": 1.32, "Hf": 2.73, "O": -1.34}, "mean_basin_volumes_Å3": {"Zn": 11.0, "Hf": 10.1, "O": 14.2}}, "ground_state": {"method": "r²SCAN", "program": "our DFT code", "energy_above_hull_meV_per_atom": 68, "magnetic_order": "none"}, "run_times": {"this_property": ["Our DFT code, r²SCAN single point with Bader charges (7 atoms, 432 k-points): 8 s on 4 vCPUs (AMD EPYC)."]}}